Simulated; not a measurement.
{"formula": "MgFe2O4", "space_group": "Imma", "property": "the phonon spectrum, its stability, and the vibrational entropy and zero-point energy", "method": {"name": "harmonic phonons, starting from the crystal as relaxed in r²SCAN+U (U = 2.5 eV on Fe)", "program": "dft", "settings": {"functional": "r2SCAN+U"}, "run_in": "r²SCAN+U", "as_run": ["Harmonic phonons with r²SCAN+U, by frozen waves at 5 distinct wavevectors, interpolated by phonopy from a superlattice that is at least 11 Å across. The LO–TO splitting is from Born charges and ε∞ found by perturbation theory with PBEsol+U, on the crystal as relaxed in that."], "by_quantity": ["standard entropy: r²SCAN+U, harmonic, at 298 K", "heat capacity: r²SCAN+U, harmonic, at constant volume, at 298 K", "highest phonon at Γ without LO–TO splitting: r²SCAN+U, harmonic"], "in_general": "Force constants come from frozen waves, after relaxing the crystal again if the functional is another, and the LO–TO splitting from Born charges. Anharmonicity is left out, so a structure that heat keeps stable can have imaginary modes. Soft modes depend strongly on the cell, and therefore on the functional. Nine in ten simple crystals' entropies lie within 6% of measured ones (76 tests; CRC Handbook; Robie and Hemingway, 1995). The DFT code gives the forces and Born charges. Our own scripts find the force constants and frequencies at the calculated wavevectors. phonopy interpolates between them, and the scripts sum over its modes.", "caveats": ["The real crystal is a cubic spinel that is mostly inverse, with Mg and Fe mixed on the octahedral sites. This is an ordered model of the wholly inverse one, in Imma, whose a and b axes lie at 45° to the cube's."]}, "notes": ["Dispersion: every mode's frequency in cm⁻¹ along three lines from Γ, in the reciprocal axes of the conventional cell, up to the wave that doubles the primitive cell. A point with * is interpolated. At ζ = 0 the modes have the field of a long wave along that line."], "structure": {"cell": {"a": 5.928, "b": 5.93, "c": 8.367}, "sites": [["Mg", "4a", 0, 0, 0], ["Fe", "4c", 0.25, 0.25, 0.25], ["Fe", "4e", 0, 0.25, 0.6194], ["O", "8h", 0, 0.0133, 0.2483], ["O", "8i", 0.2406, 0.25, 0.0117]], "relaxed_in": "r²SCAN+U (U = 2.5 eV on Fe)", "starting_structure": "a guess, made by putting its elements into the structure of NiFe2O4 from the Materials Project"}, "values": {"has_no_imaginary_phonon_by_r²SCAN+U": true, "lowest_optical_phonon_at_Γ_(negative_if_imaginary)_by_r²SCAN+U_in_cm⁻¹": 148, "highest_phonon_at_Γ_without_the_LO_shift_by_r²SCAN+U_in_cm⁻¹": 703, "lowest_phonon_among_the_waves_that_double_the_cell_(negative_if_imaginary)_by_r²SCAN+U_in_cm⁻¹": 110, "most_imaginary_phonon_(negative_or_0_if_there_is_none)_by_r²SCAN+U_in_cm⁻¹": 0, "top_of_the_phonon_spectrum_by_r²SCAN+U_in_cm⁻¹": 712, "mean_phonon_frequency_by_r²SCAN+U_in_cm⁻¹": 380, "ratio_of_the_lowest_phonon_gap's_upper_edge_to_its_lower_(1_if_there_is_no_gap)_by_r²SCAN+U": 1, "zero-point_energy_by_r²SCAN+U_in_meV_per_atom": 70.7, "vibrational_entropy_at_298_K_by_r²SCAN+U_in_J/(K·mol_of_atoms)": 15.9, "harmonic_heat_capacity_at_298_K_by_r²SCAN+U_in_J/(K·mol_of_atoms)": 18.7}, "notes_on_the_results": {"notes": ["Harmonic phonons with r²SCAN+U, by frozen waves at 5 distinct wavevectors, interpolated by phonopy from a superlattice that is at least 11 Å across. The LO–TO splitting is from Born charges and ε∞ found by perturbation theory with PBEsol+U, on the crystal as relaxed in that.", "Stability: no mode is imaginary at the wavevectors that were calculated, and the interpolation finds none between them, though it can miss a weak instability to a uniform strain.", "At Γ the optical modes are at 148, 157, 189, 195, 210, 216, 218, 222, 234, 282, 286, 323, 324, 329, 331, 337, 347, 385, 390, 397, 404, 405, 407, 428, 430, 472, 483, 486, 488, 492, 502, 525, 536, 550, 557, 572, 606, 683 and 703 cm⁻¹. That is without the field of a longitudinal wave, which raises no mode above the highest. The whole spectrum's top is 712 cm⁻¹.", "On the zone's boundary, where a wave doubles the cell, the lowest mode at each point is 110 cm⁻¹ at q = (0, 1/2, 1/2), 119 cm⁻¹ at q = (1/2, 0, 1/2), 134 cm⁻¹ at q = (0, 0, 1) and 144 cm⁻¹ at q = (1/2, 1/2, 0). The softest has 72% of its kinetic energy on Fe and 23% on O, and moves the atoms mostly along a. Fe moves furthest. Here q is in the reciprocal axes of the conventional cell.", "The spectrum has no gap wider than 6 cm⁻¹.", "The mean frequency is 380 cm⁻¹. By element it is 348 for Mg, 261 for Fe and 448 for O. At 298 K the root-mean-square displacement along one axis, averaged over all directions, is 0.069 Å for Mg, 0.063 Å for Fe and 0.069 Å for O.", "The zero-point energy is 70.7 meV per atom, and the vibrational free energy, with it, is 51 meV per atom at 298 K, −24 at 600 K and −178 at 1000 K. At 298 K the entropy is 15.9 and the heat capacity at constant volume 18.7 J/(K·mol of atoms), which is 75% of 3R. These leave out anharmonicity, thermal expansion and the spins' part.", "Along (ζ, 0, 0), ζ = 0: 0 (×3), 148, 163, 189, 198, 210, 216, 218, 222, 234, 282, 286, 323, 324, 331, 337, 347, 385, 390, 395, 397, 404, 407, 424, 430, 458, 472, 483, 486, 488, 492, 502, 525, 536, 550, 572, 606, 679, 683, 703; ζ = 1/2*: 102, 126, 144, 174, 180, 197, 202, 218, 226, 229, 236, 267, 268, 323, 325, 347, 352, 352, 355, 359, 367, 368, 384, 384, 399, 432, 434, 446, 464, 467, 483, 484, 499, 527, 530, 538, 551, 556, 654, 677, 679, 689; ζ = 1: 134, 137, 159, 173, 176, 191, 206, 207, 230, 240, 260, 289, 302, 315, 318, 322, 325, 334, 337, 362, 381, 387, 406, 408, 413, 433, 439, 440, 442, 461, 476, 487, 493, 512, 531, 532, 551, 598, 648, 653, 663, 710.", "Along (0, ζ, 0), ζ = 0: 0 (×3), 148, 157, 190, 195, 210, 216, 218, 222, 239, 282, 286, 323, 324, 329, 331, 337, 347, 385, 397, 404, 405, 406, 407, 428, 463, 472, 483, 486, 488, 492, 502, 536, 550, 557, 572, 606, 665, 683, 703; ζ = 1/2*: 93, 120, 161, 170, 173, 174, 196, 200, 212, 232, 235, 281, 309, 318, 318, 335, 338, 357, 361, 363, 367, 369, 391, 396, 402, 417, 423, 424, 471, 473, 481, 484, 491, 503, 536, 553, 555, 601, 610, 666, 671, 708; ζ = 1: 134, 137, 159, 173, 176, 191, 206, 207, 230, 240, 260, 289, 302, 315, 318, 322, 325, 334, 337, 362, 381, 387, 406, 408, 413, 433, 439, 440, 442, 461, 476, 487, 493, 512, 531, 532, 551, 598, 648, 653, 663, 710.", "Along (0, 0, ζ), ζ = 0: 0 (×3), 148, 157, 189, 195, 210, 216, 218, 222, 234, 286, 287, 323, 324, 329, 331, 337, 347, 390, 397, 404, 404, 405, 428, 430, 448, 472, 483, 486, 490, 492, 505, 525, 550, 557, 572, 606, 661, 703, 703; ζ = 1/2*: 95, 99, 152, 157, 164, 178, 198, 198, 213, 218, 240, 257, 287, 317, 323, 328, 337, 345, 359, 371, 373, 380, 392, 397, 413, 414, 432, 446, 466, 478, 479, 484, 493, 499, 526, 546, 555, 604, 606, 654, 693, 710; ζ = 1: 134, 137, 159, 173, 176, 191, 206, 207, 230, 240, 260, 289, 302, 315, 318, 322, 325, 334, 337, 362, 381, 387, 406, 408, 413, 433, 439, 440, 442, 461, 476, 487, 493, 512, 531, 532, 551, 598, 648, 653, 663, 710."]}, "run_times": {"this_calculation": ["r²SCAN+U single point (14 atoms, 6×6×6 k-mesh, spin-polarised): 19 s on 4 vCPUs (AMD EPYC).", "r²SCAN+U single point, 65 runs (spin-polarised): from 14 s (14 atoms, 6×6×6 k-mesh) to 3.6 min (28 atoms, 108 k-points) on 16 vCPUs, summing to 71 min.", "PBEsol+U single point, 2 runs (14 atoms, spin-polarised): 8 s (4×4×4 k-mesh) and 12 s (300 k-points) on 4 vCPUs (AMD EPYC).", "PBEsol+U relaxation (14 atoms, 4×4×4 k-mesh, spin-polarised, 5 steps): 9 s on 4 vCPUs (AMD EPYC).", "PBEsol+U single point with band energies (14 atoms, 300 k-points, bands at 93 k-points, spin-polarised): 38 s on 16 vCPUs (Intel Xeon).", "PBEsol+U single point with band energies (14 atoms, 300 k-points, bands at 4 k-points, spin-polarised): 11 s on 4 vCPUs (AMD EPYC).", "PBEsol+U DFPT permittivity and Born charges with their ground state (14 atoms, 5×5×5 k-mesh, 6×6×6 k-mesh for the field's response in a reduced basis, spin-polarised): 4.9 min on 16 vCPUs (Intel Xeon).", "phonopy, phonon spectrum and thermal properties from given force constants (14 atoms): 9 s on 4 vCPUs (AMD EPYC).", "phonopy, phonon dispersion from given force constants (14 atoms): 2 s on 4 vCPUs (AMD EPYC).", "Together these used 21 vCPU-hours."]}}